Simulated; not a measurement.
{"formula": "BaU2O7", "space_group": "I4_1/amd", "property": "refractive index and optical absorption", "method": {"name": "r²SCAN with spin–orbit coupling, by independent particles, with the shift that would give HSE06's gap without the coupling, and without excitons, local fields or phonons", "program": "dft", "known_error": "In our tests it missed 15 measured gaps of compounds of Tl, Pb or Bi by 0.4 eV on average, mostly too low, and eight refractive indices were 4% too high."}, "notes": ["Each transition is smeared by 0.1 eV, which limits how well an onset is placed.", "The remaining notes are on the crystal's structure and ground state.", "Where empty 5f levels set the gap, that in r²SCAN can be far narrower than a hybrid functional's, and we haven't tested it against measurement.", "With spin–orbit coupling a gap in r²SCAN is usually too narrow, so it needn't be nearer the real one than the gap without."], "caution": "Some of these results are doubtful; see the notes after them.", "structure": {"origin_choice": 2, "cell": {"a": 7.16, "c": 11.995}, "sites": [["Ba", "4a", 0, 0.75, 0.125], ["U", "8d", 0, 0, 0.5], ["O", "4b", 0, 0.25, 0.375], ["O", "8e", 0, 0.25, 0.1539], ["O", "16f", 0.2383, 0, 0]], "relaxed_in": "r²SCAN", "starting_structure": "a calculated one from the Materials Project"}, "values": {"refractive_index_at_long_wavelengths": 2.03, "electronic_permittivity": 4.13, "refractive_index_at_589_nm": 2.08, "refractive_index_at_589_nm_by_polarisation": {"across c": 2.17, "along c": 1.9}, "birefringence_at_long_wavelengths": 0.251, "birefringence_at_589_nm": 0.269, "abbe_number": 27, "onset_of_direct_absorption_at_1_per_μm_eV": 3.8, "onset_above_band_gap_eV": 0.18, "onset_of_direct_absorption_at_10_per_μm_eV": 4.22, "direct_absorption_at_589_nm_per_μm": 0, "efficiency_of_an_ideal_solar_cell_0.5_μm_thick_by_direct_absorption_percent": 0.4}, "ground_state": {"method": "r²SCAN", "program": "dft", "energy_above_hull_meV_per_atom": 0, "magnetic_order": "none"}, "notes_on_the_results": {"notes": ["Every transition is moved up by 1.66 eV, which without the coupling would make the least direct gap 4.04 eV, as in HSE06. The coupling narrows r²SCAN's least direct gap by 0.41 eV, to 1.97 eV, which the shift makes 3.63 eV. It narrows r²SCAN's band gap by 0.40 eV, and the same change turns the 4.02 eV in HSE06 into 3.62 eV.", "The polarisations' onsets lie close together: their spread, from where one reaches 1 per μm to where all do, is 0.02 eV.", "Up to 11 eV, the mean ε₂, smoothed, has peaks of 3.1 at 6.0 eV, 3.4 at 8.2 eV and 5.1 at 10.4 eV.", "Without the coupling, by the same functional and shift, absorption would reach 1 per μm at 4.24 eV, which is 0.22 eV above its band gap of 4.02 eV; the index at 589 nm would be 2.09; the Abbe number would be 28.0; a film's efficiency would be 0.0%.", "With an empty 5f shell, the real absorption can begin far under HSE06's gap. UO₃'s begins about 1 eV under it (Wei et al., Chem. Sci. 16, 6744, 2025), and uranyl salts absorb from 2.5 eV (Skrodzki et al., Sci. Rep. 8, 11629, 2018), though our HSE06 gives UO₂F₂ a gap of 5.0 eV. r²SCAN misplaces the f levels of uranium, so the transitions from or to them are unreliable."]}, "run_times": {"this_property": ["r²SCAN single point (20 atoms, 32 k-points): 19 s on 4 vCPUs (AMD EPYC).", "HSE06 single point with band energies (20 atoms, 32 k-points, bands at 2 k-points): 74 s on 16 vCPUs (AMD EPYC).", "r²SCAN+SOC single point with band energies (20 atoms, 32 k-points, with a search for the band edges over many further k-points): 1.7 min on 16 vCPUs (AMD EPYC).", "r²SCAN+SOC single point with independent-particle optics (20 atoms, 75 k-points, 4,800-point k-mesh for the optics, 244 empty bands): 86 min on 32 vCPUs (Intel Xeon).", "r²SCAN single point with independent-particle optics (20 atoms, 75 k-points, 4,800-point k-mesh for the optics, 122 empty bands): 4.5 min on 16 vCPUs (AMD EPYC).", "r²SCAN single point with independent-particle optics (20 atoms, 75 k-points, 122 empty bands): 4.8 min on 4 vCPUs (AMD EPYC).", "Together these used 48 vCPU-hours."]}}